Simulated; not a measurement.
{"formula": "Cs2ZnGe3Te8", "space_group": "P2_12_12_1", "property": "relaxed structure and ground state", "method": {"name": "AM05", "program": "VASP 6.6.1", "in_general": "The crystal is relaxed with density functional theory in VASP, a plane-wave PAW code, using AM05, a GGA functional, with spin. DFT starts from a learned potential's guess (PET-MAD or PET-OMat) where that lies near the starting structure, and from the starting structure too where the guess goes far. A few collinear magnetic orders are tried wherever a moment survives, and the relaxation keeps the starting symmetry unless such an order lowers it. All this is at 0 K, for perfectly ordered crystals, without zero-point energy, spin–orbit coupling, a Hubbard U or long-range dispersion forces. VASP gives the energies, forces and stresses, and our own optimiser moves the atoms and the cell, with the stress corrected for the finite cutoff.", "caveats": ["Spin–orbit coupling, which is left out, may narrow or close this gap. In our tests on 257 tellurides, pooled over methods from PBE and r²SCAN to hybrids and G₀W₀, it took 0.2 eV off the gap in the median, and up to 0.6."]}, "values": {"volume_Å3_per_atom": 38.3, "density_g_per_cm3": 4.86, "formation_energy_eV_per_atom": -0.387, "band_gap_eV": 0.52, "least_direct_gap_eV": 0.52, "magnetic_order": "none"}, "structure": {"cell": {"a": 8.201, "b": 13.966, "c": 18.726}, "sites": [["Cs", "4a", 0.2476, 0.1153, 0.4487], ["Cs", "4a", 0.2514, 0.7991, 0.3523], ["Zn", "4a", 0.0138, 0.0059, 0.1526], ["Ge", "4a", 0.0015, 0.5107, 0.8468], ["Ge", "4a", 0.2374, 0.5602, 0.523], ["Ge", "4a", 0.2356, 0.5638, 0.1781], ["Te", "4a", 0.009, 0.8939, 0.5427], ["Te", "4a", 0.0111, 0.8899, 0.7613], ["Te", "4a", 0.023, 0.126, 0.2624], ["Te", "4a", 0.0275, 0.1149, 0.0368], ["Te", "4a", 0.2418, 0.3743, 0.5457], ["Te", "4a", 0.2371, 0.3863, 0.3421], ["Te", "4a", 0.2467, 0.1234, 0.6548], ["Te", "4a", 0.2386, 0.3784, 0.1561]], "relaxed_in": "AM05", "starting_structure": "a measured one from the Crystallography Open Database", "before_relaxation": {"space_group": "P2_12_12_1", "cell": {"a": 8.134, "b": 13.114, "c": 18.826}, "sites": [["Cs", "4a", 0.2474, 0.1158, 0.4498], ["Cs", "4a", 0.2467, 0.8198, 0.3487], ["Zn", "4a", 0.0118, 0.0002, 0.1543], ["Ge", "4a", 0.004, 0.5141, 0.847], ["Ge", "4a", 0.2366, 0.57, 0.517], ["Ge", "4a", 0.2428, 0.5558, 0.1761], ["Te", "4a", 0.0087, 0.8841, 0.5472], ["Te", "4a", 0.0134, 0.8905, 0.7621], ["Te", "4a", 0.0201, 0.1203, 0.268], ["Te", "4a", 0.0296, 0.1245, 0.0426], ["Te", "4a", 0.2394, 0.3754, 0.5457], ["Te", "4a", 0.2402, 0.3736, 0.3427], ["Te", "4a", 0.2434, 0.1342, 0.6518], ["Te", "4a", 0.2457, 0.3614, 0.1473]]}}, "measured": ["Measured at an unlisted temperature: a = 8.134 Å, b = 13.114 Å and c = 18.826 Å (Morris et al., Chemistry of Materials, 2013; COD 4001808). The relaxed volume is 6.8% larger. In the measured cell, the relaxed fractional coordinates put every atom within 0.29 Å of its measured place. One Cs atom's nearest Cs in the measured crystal lies at 4.32 Å, and in the relaxed one those two lie 4.77 Å apart. Either the calculation or the measurement may be at fault, since published coordinates are often much less sure than the cell."], "notes_on_the_results": {"notes": ["Relaxed Cs₂ZnGe₃Te₈: space group P2_12_12_1, 56 atoms in the primitive cell, 38.30 Å³ per atom, 4.86 g/cm³", "Neighbours: Cs1 and Cs2 have 9 Te at 3.85 to 4.33 Å [more Te from 5.06 Å]. Zn has 4 Te (2 at 2.65, 1 at 2.66 and 1 at 2.67 Å) [ZnTe₄ tetrahedron, angles 98 to 115°]. Ge1, Ge2 and Ge3 have 4 Te at 2.55 to 2.64 Å [GeTe₄ tetrahedron, angles 100 to 117°]. Te1 and Te5 have 2 Ge at 2.62 to 2.64 Å (80 to 101° apart) and 3 Cs at 3.95 to 4.29 Å. Te2 and Te8 have 2 Ge at 2.61 to 2.64 Å (80 to 98° apart) and 2 Cs at 4.00 to 4.33 Å. Te3 and Te7 have 1 Ge at 2.55 to 2.57 Å, 1 Zn at 2.66 to 2.67 Å (Ge–Te–Zn 96 to 100°) and 2 Cs at 3.85 to 3.95 Å. Te4 has 1 Ge at 2.56 Å, 1 Zn at 2.65 Å (Ge–Te–Zn 99°) and 3 Cs (1 at 4.02, 1 at 4.06 and 1 at 4.08 Å). Te6 has 1 Ge at 2.58 Å, 1 Zn at 2.65 Å (Ge–Te–Zn 107°) and 1 Cs at 4.28 Å. The shortest Ge–Ge distance is 3.39 Å and Zn–Ge 3.86 Å.", "Formation energy: −0.387 eV per atom, from bcc Cs (space group Im-3m), hcp Zn (space group P6_3/mmc), Ge (space group Fd-3m) and trigonal Te (space group P3_121).", "Magnetism: no moments survive from a start with parallel spins.", "Band gap (AM05): 0.52 eV, direct, at a point near k = (0, 0.12, 0). Spin–orbit coupling, which is left out, may narrow or close this gap. In our tests on 257 tellurides, pooled over methods from PBE and r²SCAN to hybrids and G₀W₀, it took 0.2 eV off the gap in the median, and up to 0.6. Here k is in the reciprocal axes of the conventional cell."]}, "run_times": {"this_calculation": ["The learned potential PET-MAD, first guess at the structure, which DFT may not use (56 atoms): 23 s on 4 vCPUs (AMD EPYC).", "VASP, AM05 single point, 2 runs (56 atoms): 12 min (4 k-points, spin-polarised, light settings) and 30 min (16 k-points) on 32 vCPUs.", "The learned potential PET-OMat, finite-difference Hessian to precondition DFT's relaxation, 2 runs (56 atoms): 24 to 27 s each on 4 vCPUs (AMD EPYC).", "VASP, AM05 relaxation, 2 runs (56 atoms): 62 min (6 k-points, 8 steps) and 78 min (12 k-points, 6 steps) on 32 vCPUs (AMD EPYC).", "VASP, AM05 single point with band energies (56 atoms, 12 k-points, bands at 50 k-points): 90 min on 32 vCPUs (Intel Xeon).", "Together these used 145 vCPU-hours."]}}